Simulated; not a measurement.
{"formula": "NiCu", "space_group": "C2/m", "property": "Bader charges", "method": {"name": "r²SCAN, with Bader's analysis of the density", "program": "our DFT code", "known_error": "In our tests on over 100 crystals, our DFT code's and VASP's mean charges of an element differed by 0.01 e in the median, and by about 0.3 e at most, in perchlorates, where our DFT code's match a calculation with all the electrons."}, "notes": ["A Bader charge is not an oxidation state: in a salt it's usually smaller, and in an alloy it also counts how the atoms share the space.", "Our own script averages the atoms' charges, and gives any maximum of the density on a bond between two like atoms of a non-metal or metalloid to those atoms.", "Electrons between the atoms, as in an electride, count as an atom's unless the density has a maximum there."], "caution": "The crystal's structure or ground state is in some doubt; see the notes after the results.", "values": {"mean_charges_e": {"Ni": -0.04, "Cu": 0.04}, "mean_basin_volumes_Å3": {"Ni": 11.1, "Cu": 10.8}}, "structure": {"cell": {"a": 9.123, "b": 2.48, "c": 4.327, "beta": 116.84}, "sites": [["Ni", "4i", 0.1282, 0, 0.463], ["Cu", "4i", 0.3766, 0, 0.0436]], "relaxed_in": "r²SCAN", "starting_structure": "a calculated one from the Alexandria database"}, "ground_state": {"method": "r²SCAN", "program": "our DFT code", "energy_above_hull_meV_per_atom": 65, "magnetic_order": "antiferromagnetic"}, "notes_on_the_results": {"notes": ["The remaining notes are on the crystal's structure and ground state.", "Another structure of this formula, one from the Materials Project in space group R-3m, lies 26 meV per atom below the crystal.", "DFT often gives a metal weak moments that the real one lacks, so this one's may not be real."]}, "run_times": {"this_property": ["Our DFT code, r²SCAN single point with Bader charges (8 atoms, 2,880 k-points, spin-polarised): 95 s on 16 vCPUs (AMD EPYC)."]}}